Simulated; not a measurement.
{"formula": "NiSO4", "space_group": "Cmcm", "property": "relaxed structure and ground state", "method": {"name": "PBEsol", "program": "dft", "in_general": "The crystal is relaxed with density functional theory in a plane-wave PAW code, using PBEsol, a GGA functional, with spin. DFT starts from a learned potential's guess (PET-MAD or PET-OMat) where that lies near the starting structure, and from the starting structure too where the guess goes far. A few collinear magnetic orders are tried wherever a moment survives, and the relaxation keeps the starting symmetry unless such an order lowers it. All this is at 0 K, for perfectly ordered crystals, without zero-point energy, spin–orbit coupling, a Hubbard U or long-range dispersion forces."}, "values": {"volume_Å3_per_atom": 10.5, "density_g_per_cm3": 4.08, "formation_energy_eV_per_atom": -1.185, "band_gap_eV": 1.0, "least_direct_gap_eV": 1.08, "magnetic_order": "antiferromagnetic", "net_spin_moment_μB_per_formula_unit": 0.0, "largest_atomic_spin_moment_μB": 1.55}, "structure": {"cell": {"a": 5.144, "b": 7.836, "c": 6.251}, "sites": [["Ni", "4a", 0, 0, 0], ["S", "4c", 0, 0.3503, 0.25], ["O", "8f", 0, 0.25, 0.0525], ["O", "8g", 0.2381, 0.4655, 0.25]], "relaxed_in": "PBEsol", "starting_structure": "a measured one from the Crystallography Open Database", "before_relaxation": {"space_group": "Cmcm", "cell": {"a": 5.155, "b": 7.842, "c": 6.338}, "sites": [["Ni", "4a", 0, 0, 0], ["S", "4c", 0, 0.36, 0.25], ["O", "8f", 0, 0.25, 0.05], ["O", "8g", 0.25, 0.48, 0.25]]}}, "measured": ["Measured at an unlisted temperature: a = 5.155 Å, b = 7.842 Å and c = 6.338 Å (Dimaras, Acta Crystallographica 10, 313, 1957; COD 2310561). The relaxed volume is 1.7% smaller. In the measured cell, the relaxed fractional coordinates put every atom within 0.13 Å of its measured place. One S atom's 4 nearest O in the measured crystal lie at a mean of 1.56 Å, and in the relaxed one the same atoms lie at a mean of 1.49 Å. Either the calculation or the measurement may be at fault, since published coordinates are often much less sure than the cell."], "notes_on_the_results": {"notes": ["Relaxed NiSO₄: space group Cmcm, 12 atoms in the primitive cell, 10.50 Å³ per atom, 4.08 g/cm³", "Neighbours: Ni has 6 O (2 at 1.99 and 4 at 2.08 Å) [NiO₆ octahedron, angles 81 to 99°]. S has 4 O (2 at 1.46 and 2 at 1.52 Å). O1 has 1 S at 1.46 Å and 1 Ni at 1.99 Å (S–O–Ni 132°). O2 has 1 S at 1.52 Å and 2 Ni at 2.08 Å. The shortest Ni–Ni distance is 3.13 Å.", "DFT ends in this structure both from the starting structure and from a learned potential's guess.", "Formation energy: −1.185 eV per atom, from ferromagnetic fcc Ni (space group Fm-3m), orthorhombic S₈ (space group Fddd) and O₂ molecules.", "Magnetism: antiferromagnetic, with no net moment. Spins are parallel out to 3.13 Å, and opposed in all of the Ni–Ni pairs at 4.69 Å and in none at 5.14 Å. The spins form alternating (010) layers, 3.9 Å apart. The moments within atomic spheres, whose radii are about 0.4 of each atom's shortest bond and so grow with it, are Ni ±1.55, O2 ±0.07 μB.", "This is the lowest state found from ten collinear starts. On the structure relaxed from parallel spins, rougher runs with fewer k-points give the states these energies in meV per Ni, by the share of Ni–Ni pairs that are opposed: this order (none at 3.13 Å and all at 4.69 Å), −43; all at 3.13 Å and none at 4.69 Å, −39; all at 3.13 Å and half at 4.69 Å, −34; half at 3.13 Å and half at 4.69 Å, −34; parallel, 0. With each relaxed and with the full k-points, this state lies 43 meV per Ni below parallel spins. The list leaves out further states, from −32 up.", "Band gap (PBEsol): 1.00 eV, indirect. The least direct gap is 1.08 eV. That is in the zone of the magnetic cell, which is twice as large as the crystal's primitive cell and folds its bands."]}, "run_times": {"this_calculation": ["PBEsol single point, 19 runs: from 5 s (12 atoms, 96 k-points, light settings) to 19 s (24 atoms, 50 k-points, spin-polarised, light settings) on 4 vCPUs (Intel Xeon), summing to 3.8 min.", "PBEsol single point (24 atoms, 144 k-points, spin-polarised): 7 s on 16 vCPUs (AMD EPYC).", "PBEsol relaxation, 2 runs (spin-polarised): 16 s (24 atoms, 72 k-points, 5 steps) and 21 s (12 atoms, 144 k-points, 7 steps) on 16 vCPUs.", "PBEsol relaxation (12 atoms, 72 k-points, spin-polarised, 6 steps): 13 s on 4 vCPUs (Intel Xeon).", "PBEsol single point with band energies, 2 runs (24 atoms, 144 k-points, spin-polarised): 7 s (bands at 15 k-points) and 24 s (bands at 116 k-points) on 16 vCPUs.", "Together these used 36 vCPU-minutes."]}}